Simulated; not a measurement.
{"formula": "Al7BN8", "space_group": "Cm", "property": "Pockels effect", "method": {"name": "r²SCAN perturbation theory for χ⁽²⁾, the Raman tensors, the Born charges and the vibrations at Γ, in a clamped cell at 0 K and at low optical frequency", "program": "The DFT code, with our own scripts for combining those by Veithen, Gonze and Ghosez's formula", "known_error": "In our tests on ten bulk crystals with gaps over 1.5 eV in r²SCAN, a main entry was typically 16% from the measured one and 0.6 to 1.3 times it, but three or four times off against films of AlN and GaN, and other entries were rougher."}, "notes": ["r is in Voigt's notation, with x along a, y along b and z normal to both. Symmetry gives the entries that aren't listed, and all change sign in the inverted crystal.", "Each largest value is over all polarisations of the light and directions of the field. The field's sense, which isn't given, is the one that makes r positive, and its parts' signs follow that.", "A field E changes the refractive index n by −n³rE/2.", "The electrons' and the ions' parts are given for the six largest entries only.", "The remaining notes are on the crystal's structure and ground state.", "The gap in r²SCAN is typically 20 to 30% too narrow, by our tests."], "structure": {"cell": {"a": 9.765, "b": 6.091, "c": 7.182, "beta": 132.7}, "sites": [["Al", "2a", 0, 0, 0], ["Al", "2a", 0.0951, 0, 0.6771], ["Al", "2a", 0.5158, 0, 0.004], ["Al", "4b", 0.2637, 0.2519, 0.5113], ["Al", "4b", 0.3422, 0.2446, 0.1726], ["B", "2a", 0.5887, 0, 0.6741], ["N", "2a", 0.3235, 0, 0.0039], ["N", "2a", 0.4203, 0, 0.6709], ["N", "2a", 0.7938, 0, 0.9766], ["N", "2a", 0.9055, 0, 0.6749], ["N", "4b", 0.0727, 0.2707, 0.5221], ["N", "4b", 0.1504, 0.2458, 0.1743]], "relaxed_in": "r²SCAN", "starting_structure": "an ordered model of a disordered alloy, made by putting other elements into a structure from the Materials Project or the Crystallography Open Database and relaxing it with the learned potential PET-OMat"}, "values": {"largest_r_pm_per_V": 2.32, "largest_n3r_pm_per_V": 21.6, "largest_n3r_over_the_permittivity_along_the_field_pm_per_V": 2.26, "of_the_largest_r": {"light_polarised": "at θ = 87° from z and φ = 0° from x", "field": "at θ = 86° from z and φ = 180° from x", "electrons_part_pm_per_V": 0.67, "ions_part_pm_per_V": 1.65, "clamped_permittivity_along_the_field": 9.57, "vibrations_that_give_most": [{"frequency_cm-1": 671, "part_pm_per_V": 0.45, "kinetic_energy": "70% on N and 26% on Al"}, {"frequency_cm-1": 592, "part_pm_per_V": 0.37, "kinetic_energy": "55% on Al, 33% on N and 11% on B"}, {"frequency_cm-1": 535, "part_pm_per_V": 0.2, "kinetic_energy": "69% on Al and 29% on N"}]}, "r_pm_per_V": {"r11": -2.31, "r62": 1.08, "r21": 0.99, "r42": -0.89, "r53": 0.84, "r31": 0.72, "r23": -0.67, "r33": 0.37, "r51": -0.09, "r13": 0.07}, "electrons_parts_pm_per_V": {"r11": -0.67, "r62": 0.05, "r21": 0.05, "r42": 0.02, "r53": 0.0, "r31": 0.0}, "ions_parts_pm_per_V": {"r11": -1.64, "r62": 1.03, "r21": 0.93, "r42": -0.91, "r53": 0.84, "r31": 0.73}, "refractive_indices_for_light_polarised": {"at θ = 1° from z and φ = 0° from x": 2.069, "along b": 2.075, "along a": 2.106}}, "ground_state": {"method": "r²SCAN", "program": "dft", "energy_above_hull_meV_per_atom": 136, "magnetic_order": "none"}, "notes_on_the_results": {"notes": ["The electrons' response keeps r²SCAN's own gap, which is about 4.3 eV on its k-mesh, though a mesh can miss the band edges. The cell is clamped, as above its acoustic resonances, so the part that a piezoelectric strain adds is left out.", "The product n³r is largest for about the same light and field as r.", "The ratio of n³r to the clamped permittivity along the field is largest for about the same light and field as r."]}, "run_times": {"this_property": ["r²SCAN DFPT Raman tensors and χ⁽²⁾ with their ground state (16 atoms, 3×3×3 k-mesh, 4×4×4 k-mesh for the density and further k-points of its own for the field's response): 70 s on 16 vCPUs (AMD EPYC).", "r²SCAN DFPT Γ-point phonons, permittivity and Born charges with their ground state (16 atoms, 4×4×4 k-mesh, 4×4×4 k-mesh for the density and further k-points of its own for the field's response): 24 s on 16 vCPUs (AMD EPYC).", "Together these used 25 vCPU-minutes."]}}